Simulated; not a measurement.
{"formula": "PdCrPaO6", "space_group": "P-31c", "property": "relaxed structure and formation energy", "method": {"name": "r²SCAN", "program": "dft", "known_error": "On compounds of Pa to Cm in our tests, with or without rVV10, it missed over 50 measured formation enthalpies by 0.07 to 0.08 eV per atom and 147 volumes by 2.2% on average. Its competing phases and elements may have used any of our builds. Put on one zero, their energies agreed within 0.13 meV per atom in nine of ten, but about one magnetic run in fifty ended in another state."}, "notes": ["A learned potential took the relaxation's first steps, and DFT finished it. No distortion of lower symmetry was looked for, except any that an order of spins or orbitals brings, so the crystal may be unstable against one.", "The values with spin–orbit coupling rest on a further run, with no atom moved and the spins started along c. All the others leave it out. With Pa to Cm we haven't tested the coupling's effect on the formation energy against measurement, and it can differ much between functionals and between programs.", "The hull is built from a list of measured and predicted phases of these elements, in the same method. Most of those were relaxed by a learned potential and then loosely by DFT, which in a few left the potential's cell as it was.", "In our tests the cohesive energies of 22 transition metals missed by 0.4 eV per atom on average, and a compound carries its elements' errors in proportion.", "In our tests the cohesive energies of Th to Cm missed by up to 1 eV per atom.", "Our list of phases has no other structure of this formula, so none was compared.", "Few compounds of Pa have been made, so a missing competing phase is likelier than usual.", "Protactinium has no stable isotope, so this crystal is radioactive.", "Its gap is called direct or indirect in the zone of the magnetic cell, which is twice as large as the crystal's primitive cell and folds its bands.", "r²SCAN can choose the wrong magnetic order, or give one to a crystal that really has none."], "caution": "Some of these results are doubtful; see the notes after them.", "structure": {"cell": {"a": 5.234, "c": 8.774}, "sites": [["Pd", "2c", "1/3", "2/3", 0.25], ["Cr", "2b", 0, 0, 0], ["Pa", "2d", "2/3", "1/3", 0.25], ["O", "12i", 0.0196, 0.3313, 0.1217]], "relaxed_in": "r²SCAN", "before_relaxation": {"source": "a calculated one from the Alexandria database", "space_group": "P-31c", "cell": {"a": 5.302, "c": 8.969}, "sites": [["Pd", "2c", "1/3", "2/3", 0.25], ["Cr", "2b", 0, 0, 0], ["Pa", "2d", "2/3", "1/3", 0.25], ["O", "12i", 0.017, 0.3346, 0.1231]]}}, "values": {"formation_energy_eV_per_atom": -2.183, "energy_above_hull_meV_per_atom": 189, "cohesive_energy_eV_per_atom": 5.63, "band_gap_eV": 0.76, "gap_is_direct": false, "least_direct_gap_eV": 0.81, "density_g_per_cm3": 7.74, "volume_Å3_per_atom": 11.56, "magnetic_order": "antiferromagnetic", "kind_of_order_is_decided_in_this_method": true, "net_moment_μB_per_formula_unit": 0.0, "formation_energy_with_spin_orbit_eV_per_atom": -2.198, "band_gap_with_spin_orbit_eV": 0.76, "dimensions_of_bonding": 3, "is_polar": false, "nearest_neighbours_Å": {"Cr–O": 2.0, "Pd–O": 2.04, "Pa–O": 2.17}, "neighbours": {"Pd": "6 O at 2.04 Å [PdO₆ octahedron, angles 84 to 92°]", "Cr": "6 O at 2.00 Å [CrO₆ octahedron, angles 86 to 94°]", "Pa": "6 O at 2.17 Å [PaO₆ octahedron, angles 84 to 95°]", "O": "1 Cr at 2.00 Å, 1 Pd at 2.04 Å and 1 Pa at 2.17 Å"}, "shortest_distances_of_other_pairs_Å": {"Pd–Pa": 3.02, "Pd–Cr": 3.73, "Cr–Pa": 3.73}, "lowest_mixture_of_other_formulas": [{"formula": "Pa2O5", "space_group": "R-3m", "share_of_atoms": 0.389, "formation_energy_eV_per_atom": -3.848, "structure_is_from": "our own calculations"}, {"formula": "Cr5O12", "space_group": "Pbcn", "share_of_atoms": 0.378, "formation_energy_eV_per_atom": -1.969, "structure_is_from": "the Materials Project"}, {"formula": "PdO", "space_group": "P4_2/mmc", "share_of_atoms": 0.178, "formation_energy_eV_per_atom": -0.586, "structure_is_from": "the Materials Project"}, {"formula": "Pd2O3", "space_group": "Cmmm", "share_of_atoms": 0.056, "formation_energy_eV_per_atom": -0.51, "structure_is_from": "OQMD"}], "energy_above_that_mixture_meV_per_atom": 189}, "notes_on_the_results": {"notes": ["Through its 6 O, Pd shares edges with 3 Pa, and corners with 6 Cr. Through its 6 O, Cr shares corners with 6 Pd and 6 Pa. Through its 6 O, Pa shares edges with 3 Pd, and corners with 6 Cr.", "The formation energy is relative to fcc Pd (ferromagnetic in r²SCAN, unlike the real metal; the moments lower that metal by about 10 meV per Pd atom), antiferromagnetic bcc Cr, tetragonal Pa and O₂ molecules.", "A non-collinear magnetic order, of which none was calculated, is likely to be lower.", "Without a U, the gap in r²SCAN of a compound with moments on an open d shell can be several times too narrow."]}, "run_times": {"relaxation_and_ground_state": ["The learned potential PET-OMat, first guess at the structure, which DFT may not use (18 atoms): 8 s on 4 vCPUs (AMD EPYC).", "r²SCAN single point, 7 runs (18 atoms): from 9 s (48 k-points, spin-polarised) to 22 s (75 k-points, spin-polarised, light settings) on 4 vCPUs, summing to 2.1 min.", "r²SCAN single point, 9 runs (spin-polarised): from 10 s (36 atoms, 50 k-points, light settings) to 3.1 min (72 atoms, 48 k-points) on 16 vCPUs, summing to 6.6 min.", "r²SCAN relaxation, 5 runs: from 8 s (18 atoms, 144 k-points, 7 steps) to 5.7 min (72 atoms, 36 k-points, spin-polarised, 5 steps) on 16 vCPUs, summing to 7.6 min.", "r²SCAN single point with band energies, 4 runs (36 atoms, spin-polarised): from 36 s (45 k-points, bands at 13 k-points) to 1.9 min (96 k-points, bands at 120 k-points) on 16 vCPUs (Intel Xeon), summing to 4.1 min.", "r²SCAN+SOC single point with band energies (36 atoms, 45 k-points, bands at 13 k-points): 98 s on 16 vCPUs (Intel Xeon).", "Together these used 5.5 vCPU-hours."]}}